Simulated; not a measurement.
{"formula": "RuS2", "space_group": "Pa-3", "property": "each d shell's own U and V, and the gap and moments with them", "method": {"name": "linear response for U and V in r²SCAN, starting from the crystal as relaxed in r²SCAN", "program": "dft", "settings": {"element": "Ru"}, "run_in": "r²SCAN+U+V", "as_run": ["The DFT code calculated U and V by linear response in r²SCAN, without spin and with no atom moved, and repeated that until they were self-consistent."], "by_quantity": ["band gap: r²SCAN with its own U and V"], "in_general": "U, the repulsion within a d shell, and V, that with the ligands' p shells, come from their occupations' response to shifted levels, self-consistently in r²SCAN, on the ground state's structure and magnetic order. A U belongs to its functional and orbitals, here the 2+ ions'. Gaps missed measured ones by 0.4 eV on average in chlorides, bromides and chalcogenides, and 1 in oxides. MnF₂'s is over 3 eV too narrow. The DFT code calculates the states, their responses and each U and V. Our own scripts take means, gaps and orbitals' shares from its outputs, and the middle of any V that it gives only as a range.", "caveats": ["U and V are calculated, but the orbitals on which they act were chosen here partly for giving gaps nearer to some measured ones, perhaps including this crystal's."]}, "notes": ["The DFT code calculated U and V by linear response in r²SCAN, without spin and with no atom moved, and repeated that until they were self-consistent."], "values": {"mean_U_by_linear_response_in_r²SCAN_in_eV": 5.61, "mean_V_to_the_ligands_by_linear_response_in_r²SCAN_in_eV": 0.54, "band_gap_by_r²SCAN+U+V_in_eV": 1.67, "band_gap_by_r²SCAN+U_with_its_own_U_and_no_V_in_eV": 1.7, "largest_moment_of_an_atom_by_r²SCAN+U+V_in_μB": 0}, "structure": {"cell": {"a": 5.632}, "sites": [["Ru", "4a", 0, 0, 0], ["S", "8c", 0.3878, 0.3878, 0.3878]], "relaxed_in": "r²SCAN", "starting_structure": "a measured one from the Crystallography Open Database"}, "notes_on_the_results": {"notes": ["U: Ru 5.61 eV. V: Ru–S 0.54 eV at 2.36 Å.", "Raising the d levels of one Ru atom drives electrons out of its shell at 0.334 per eV with the potential held, and at 0.123 once the other electrons have responded. U is roughly the difference of those two rates' reciprocals.", "Occupations of the natural d orbitals, out of 1: Ru, 7.04 electrons, 0.94, 0.91 × 2, 0.38 × 2 of each spin.", "Band gap: U and V give 1.67 eV, the same U alone gives 1.70 eV, and plain r²SCAN gives 0.86 eV.", "Within 0.3 eV of the k-mesh's band edges, the valence band is 72% S p and 23% Ru d, and the conduction band 87% S p. Here d is counted on the 2+ ions' orbitals."]}, "run_times": {"this_calculation": ["r²SCAN+U+V self-consistent Hubbard parameters by DFPT with ground states and bands (12 atoms, 2×2×2 k-mesh, 4-point q-mesh): 96 s on 4 vCPUs (AMD EPYC)."]}}